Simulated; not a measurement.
{"formula": "Ag2CdSiTe4", "space_group": "I-42m", "property": "point defect", "of": {"defect": "Ag on Cd's site"}, "method": {"name": "DD-RSH-CAM supercell at one k-point, with the atoms held where r²SCAN+rVV10 left them after a search in PBEsol, and corrected for its size", "program": "VASP 6.6.1, with our DFT code for the band gap and the permittivities, and pydefect 0.10.1 for the correction", "known_error": "This sort of defect wasn't checked systematically, but donors' levels deeper than 0.1 eV were 0.4 eV from measured ones on average, and anion vacancies' 0.2 eV."}, "notes": ["Charges from +1 to −3 were calculated, in a supercell of 48 atoms whose images lie 11.7 Å apart. There, at one mean-value k-point, away from Γ, VASP relaxed 14 defect structures with PBEsol, and then, with r²SCAN+rVV10, the best at each charge that the defect held. A relaxation stops, often at its first step in the second functional, once it is predicted to gain under 4 meV more in the first or 8 meV in the second, and that gain is counted. One that runs out of steps may have up to 50 meV left. The size correction (after Kumagai and Oba) uses a static permittivity of 11.0 to 12.1 by axis.", "Where Ag has a partly filled d or f shell, its levels are less sure, since its structures and spins are r²SCAN's, and a hybrid too can misplace such a shell.", "Only the nearest neighbours are listed, so longer bonds may be left out.", "The remaining notes are on the crystal's structure and ground state.", "r²SCAN+rVV10 puts Cu's and Ag's filled d levels too high, so such a compound's gap is typically 0.6 to 1.1 eV too narrow, and can close.", "With spin–orbit coupling a gap in r²SCAN+rVV10 is usually too narrow, so it needn't be nearer the real one than the gap without."], "caution": "Some of these results are doubtful; see the notes after them.", "values": {"host_band_gap_eV": 1.32, "stable_charges": [0, -1], "transition_levels": [{"charges": "0/-1", "above_valence_band_eV": null, "below_conduction_band_eV": null}]}, "structure": {"cell": {"a": 6.269, "c": 12.613}, "sites": [["Ag", "4d", 0, 0.5, 0.25], ["Cd", "2a", 0, 0, 0], ["Si", "2b", 0, 0, 0.5], ["Te", "8i", 0.2276, 0.2276, 0.3785]], "relaxed_in": "r²SCAN+rVV10", "starting_structure": "a calculated one, made by putting other elements into a structure from the Materials Project or the Crystallography Open Database and relaxing it with the learned potential PET-OMat"}, "ground_state": {"method": "r²SCAN+rVV10", "program": "our DFT code", "energy_above_hull_meV_per_atom": 13, "magnetic_order": "none"}, "notes_on_the_results": {"notes": ["VASP then ran DD-RSH-CAM on three of the defect's structures and on the perfect cell, with the atoms held. Those are the states that were stable in r²SCAN or might become so, and the hybrid hasn't tested any other charge. The valence-band top is the perfect cell's highest level, moved by r²SCAN's step from its k-point to the true top, and the gap of 1.3 eV is DD-RSH-CAM's by our DFT code. These values leave out spin–orbit coupling, which narrows the ground state's gap by 0.19 eV. DD-RSH-CAM's share of exact exchange falls from 100% at short range to 11% at long range, which is the inverse of the crystal's electronic permittivity, and is half way between at 0.4 Å.", "A carrier is widely spread in the hybrid. In so small a cell its exchange with itself and the size correction then make its level too deep, so that isn't settled. In our tests such acceptors came out 0.15 to 0.35 eV deeper than measured.", "As the Fermi level rises through the gap, the defect's charge goes from 0 to −1. (0/−1) isn't settled, and came out 0.11 eV above the valence-band top and 1.21 eV below the conduction-band bottom. No positive state was found to be stable in the gap (though the crossing (+1/0) lies only 0.17 eV inside the valence band).", "Counting from the valence-band top, the study from r²SCAN+rVV10's energies, in HSE06's gap of 1.1 eV, has (0/−1) shallow, about 0.044 eV from the valence-band top by a hydrogen-like model.", "At a charge of −1, it has 4 Te at 2.79 Å, where Cd had 4 Te at 2.86 Å. At a charge of 0, with one unpaired electron and 57% of the atoms' spin on eight Te, it has 4 Te at 2.77 to 2.80 Å, where Cd had 4 Te at 2.86 Å.", "At a charge of 0 a carrier has a wide orbital, which in so small a cell gains up to 0.17 eV too much by exchange with itself, so it may be bound that much less."]}, "run_times": {"this_property": ["Our DFT code, r²SCAN DFPT permittivity and Born charges with their ground state (8 atoms, 147 k-points, further k-points of its own for the field's response): 47 s on 16 vCPUs (AMD EPYC).", "Our DFT code, RPA@r²SCAN dielectric matrix at one q-point with its ground state (8 atoms, 4 k-points, 1,034 empty bands, 150 eV screening cutoff): 24 s on 16 vCPUs (AMD EPYC).", "Our DFT code, DD-RSH-CAM single point (8 atoms, 75 k-points): 57 s on 16 vCPUs (AMD EPYC).", "Our DFT code, DD-RSH-CAM's screened stand-in single point with band energies (8 atoms, 75 k-points, bands at 2 k-points): 97 s on 16 vCPUs (AMD EPYC).", "Our DFT code, r²SCAN single point, 2 runs (8 atoms): 8 s (36 k-points) and 8 s (147 k-points) on 4 vCPUs (AMD EPYC).", "Our DFT code, r²SCAN single point with band energies, 5 runs (8 atoms): from 7 s (5×5×5 k-mesh, bands at 11 k-points) to 16 s (5×5×5 k-mesh, bands at 61 k-points) on 4 vCPUs, summing to 55 s.", "Our DFT code, HSE06 single point with band energies (8 atoms, 75 k-points, bands at 2 k-points): 79 s on 16 vCPUs (AMD EPYC).", "Our DFT code, HSE06 single point (8 atoms, 75 k-points): 25 s on 16 vCPUs (Intel Xeon 6975P-C).", "Our DFT code, r²SCAN DFPT Γ-point phonons, permittivity and Born charges with their ground state (8 atoms, 147 k-points, further k-points of its own for the field's response): 4.5 min on 4 vCPUs (Intel Xeon 6975P-C).", "pydefect, finite-size charge corrections, 16 runs: 2 to 4 s each on 4 vCPUs, summing to 43 s.", "Its runs, timed or not, include those on the perfect crystal, and the semilocal search for the defect's structures."]}}